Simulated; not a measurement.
{"formula": "GaMoF6", "space_group": "R-3", "property": "band gap and magnetic moments under pressure", "method": {"name": "r²SCAN+U (U = 2.7 eV on Mo), from cells of slightly less and more volume with the shape and atoms relaxed, at 0 K", "program": "dft", "known_error": "In our tests of r²SCAN on nine mostly stiff crystals without moments, the gap's dE/d ln V was on average 1.0 eV from the measured one and its dE/dP 7 meV per GPa, though a soft crystal's error per GPa can be many times that, and those tests say nothing of a magnet's slopes."}, "notes": ["The remaining notes are on the crystal's structure and ground state.", "The gap in r²SCAN+U may be too narrow, but a U on Mo or W can also open a gap in a crystal that is really a metal.", "r²SCAN+U can choose the wrong magnetic order, or give one to a crystal that really has none."], "caution": "The crystal's structure or ground state is in some doubt; see the notes after the results.", "structure": {"cell": {"a": 5.059, "c": 13.78}, "sites": [["Ga", "3a", 0, 0, 0], ["Mo", "3b", 0, 0, 0.5], ["F", "18f", 0.0181, 0.3748, 0.746]], "relaxed_in": "r²SCAN+U (U = 2.7 eV on Mo)", "starting_structure": "a calculated one, made by putting other elements into a structure from the Materials Project or the Crystallography Open Database and relaxing it with the learned potential PET-OMat"}, "values": {"gap_slope_with_pressure_meV_per_GPa": 109, "gap_slope_with_log_volume_eV": -3.35, "least_direct_gap_slope_with_log_volume_eV": -3.35, "log_moment_slope_with_log_volume": 0.0, "hydrostatic_bulk_modulus_GPa": 30.7}, "ground_state": {"method": "r²SCAN+U", "program": "dft", "energy_above_hull_meV_per_atom": 0, "band_gap_eV": 4.4, "magnetic_order": "ferromagnetic", "kind_of_order_is_decided_in_this_method": false}, "notes_on_the_results": {"notes": ["With 2% less and more volume (steps of 0.02 in ln V), and the shape and atoms relaxed, in the same magnetic order, the pressure changes by +0.65 and −0.57 GPa, which is a bulk modulus of 30.7 GPa. Each 1% of volume changes a by 0.53% and c by −0.05%.", "The r²SCAN+U gap changes by +65 meV when squeezed and by −69 meV when stretched, so dE/d ln V is −3.35 eV and dE/dP is 109.2 meV per GPa.", "The gap stays direct, so the least direct gap has nearly the same slope.", "The integral of the spin density's size, which is 0.39 μB per atom, changes by 0.00% when squeezed and by 0.00% when stretched, so d ln m/d ln V is 0.00. The net moment doesn't change.", "The remaining notes are on the crystal's structure and ground state.", "The magnetic order is undecided, since the lowest states are too close to rank with confidence.", "The gap depends on the order: in r²SCAN+U and on the same k-points, another state, with opposed spins and no net moment, has a gap that is 0.12 eV wider."]}, "run_times": {"this_property": ["r²SCAN+U relaxation in a fixed cell, 5 runs (8 atoms, 432 k-points, spin-polarised): from 6 s (1 step) to 15 s (4 steps) on 16 vCPUs (AMD EPYC), summing to 57 s.", "r²SCAN+U single point with band energies, 3 runs (8 atoms, 432 k-points, bands at 41 k-points, spin-polarised): 7 to 11 s each on 16 vCPUs (AMD EPYC), summing to 25 s.", "Together these used 22 vCPU-minutes."]}}